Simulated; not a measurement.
{"formula": "Ca2CrRuO6", "space_group": "P2_1/c", "property": "orbital make-up of the electronic states", "method": {"name": "r²SCAN+U (U = 1 eV on Cr), with Löwdin's projections of the states", "program": "our DFT code", "known_error": "In our tests on eleven compounds of Cr to Ni, VASP's U, which acts on other orbitals than our DFT code's, gave the d states 1 to 9 points more of the valence edge, in one made the lowest empty state another band's, and moved the d states' centre up by up to 0.4 eV and the anion's p down by up to 0.6 in the five where those were compared, while another choice of orbitals often changes a share by 10 to 60% of itself."}, "notes": ["Our DFT code projects the states on free atoms' orbitals, made orthogonal by Löwdin's method, and our own script averages over energy, so counts and shares are approximate.", "A shell's centre is the mean energy of the middle 80% of its filled states, over all its element's atoms, and its marks are the means around their 10% and 90% points. Its count includes its share of the bonds, so a formally empty shell has one too.", "What a shell has below the lowest energy that is counted, as in the 2s bands of N, O and F, is left out, so its count can be short.", "Energies are from the valence-band top, and states are counted down to −12 eV. A shell may have gaps between its marks, so its centre is a mean and needn't be a level. Weight in a distant band can pull a mark far out, and the centre too.", "The U lowers the filled states of the shell that it acts on and raises the empty ones, so these figures depend on its size.", "The shares of the highest filled and the lowest empty state are means over any states that are degenerate with them. Those within 0.3 eV can differ, since a flatter band nearby can outweigh that state.", "The rest of the states lies in shells that aren't named, such as most elements' outer s, or in no orbital, as between the atoms. Most metals' empty p shells aren't projected on, so their neighbours' counts and shares take in part of that weight.", "The empty d shell of Ca is projected on for the shares, and not for the counts.", "The d shell of Ca is wide enough to take in part of the neighbours' states, so its weight in the filled states can be too high.", "The remaining notes are on the crystal's structure and ground state.", "r²SCAN+U can choose the wrong magnetic order, or give one to a crystal that really has none."], "caution": "The crystal's structure or ground state is in some doubt; see the notes after the results.", "values": {"filled_shells": {"Cr 3d": {"electrons_per_atom": 4.1, "centre_eV": -2.62, "lower_mark_eV": -5.5, "upper_mark_eV": -0.2}, "Ru 4d": {"electrons_per_atom": 5.6, "centre_eV": -4.48, "lower_mark_eV": -6.4, "upper_mark_eV": -0.6}, "O 2p": {"electrons_per_atom": 5.1, "centre_eV": -3.28, "lower_mark_eV": -5.9, "upper_mark_eV": -1.1}}, "shares_within_0.3_eV_of_the_valence_band_top_percent": {"O 2p": 47, "Cr 3d": 38, "Ru 4d": 11, "Ca 3d": 2, "the rest": 3}, "shares_within_0.3_eV_of_the_conduction_band_bottom_percent": {"Ru 4d": 57, "O 2p": 26, "Cr 3d": 10, "Ca 3d": 3, "the rest": 4}, "shares_of_the_highest_filled_state_percent": {"Cr 3d": 47, "O 2p": 46, "Ru 4d": 3, "Ca 3d": 1, "the rest": 3}, "shares_of_the_lowest_empty_state_percent": {"Ru 4d": 53, "Cr 3d": 21, "O 2p": 18, "Ca 3d": 2, "the rest": 6}}, "structure": {"cell": {"a": 5.335, "b": 5.446, "c": 9.281, "beta": 125.05}, "sites": [["Ca", "4e", 0.2384, 0.0493, 0.7493], ["Cr", "2a", 0, 0, 0], ["Ru", "2d", 0.5, 0, 0.5], ["O", "4e", 0.1632, 0.2055, 0.4578], ["O", "4e", 0.2534, 0.7079, 0.4567], ["O", "4e", 0.3333, 0.0201, 0.2508]], "relaxed_in": "r²SCAN+U (U = 1 eV on Cr)", "starting_structure": "a calculated one from the Alexandria database"}, "ground_state": {"method": "r²SCAN+U", "program": "our DFT code", "energy_above_hull_meV_per_atom": 0, "magnetic_order": "ferrimagnetic"}, "notes_on_the_results": {"notes": ["The remaining notes are on the crystal's structure and ground state.", "The crystal has moments on Ru, which has no U, and in our tests on such compounds the gap in r²SCAN+U was typically a third of HSE06's.", "The ground state leaves out spin–orbit coupling, which is strong on Ru, and can change or remove the moments, and with them the order and any gap."]}, "run_times": {"this_property": ["Our DFT code, r²SCAN+U single point with density of states, 2 runs (20 atoms, 144 k-points, 880-point k-mesh for the density of states, spin-polarised): 1.7 to 1.8 min each on 16 vCPUs (AMD EPYC).", "Of these, the runs added for the analysis of the shells (methods run: r²SCAN+U) used 29 vCPU-minutes.", "Of these, the runs added for the analysis of the band edges (methods run: r²SCAN+U) used 28 vCPU-minutes.", "A calculation may also rest on runs that weren't added for it."]}}